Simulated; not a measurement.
{"film": "amorphous InGaZnO₄", "defect": "one H in an oxygen vacancy", "series": "Single H atoms in oxygen vacancies in amorphous InGaZnO₄, from site to site", "method": "Plane-wave PAW DFT in our DFT code, at the one k-point (¼, ¼, ¼) and at the film's own fixed lattice. r²SCAN found the structures, with the middle of a smooth cutoff at 330 eV in the searches and then at 540 eV. HSE06, DD-PBE0 and HISS are single points at those structures, at 510 eV. DD-PBE0 has 1/ε∞ = 0.276 of exact exchange, by the film's calculated ε∞, and HISS is a double range-separated hybrid. An even number of electrons was relaxed without spin, and then tested for a lower magnetic state in r²SCAN, but in the hybrids only at saddles with a narrow gap. \"HSE06, relaxed\" is no single point, but has each structure converged again in HSE06. At each charge DFT relaxed starting structures about the site, and for a full shell that stayed there a learned potential proposed more. The lowest form at the site was taken, which needn't be the lowest in the cell. Where hops were searched, it then settled, step by step, into any lower minimum that it reaches with its electrons kept, either over less than 0.2 eV or, if that minimum is no hop away, by a way no higher than its lowest hop. Values are for the settled form unless they say otherwise. Only forms with the H on metal were searched, and a hydroxyl beside trapped electrons may lie lower. Further electrons count as the defect's if a metal within 4.2 Å of the H has a good share of them, so their trap may be a new bond beside it. Some starts at −1 moved metals or an O by 1 to 3 Å to make room for one, and how fast such a form arises is unknown. The learned potential followed up only the first round of those starts, and only where that gave a new or lower form. A formation energy has the Fermi level at the conduction edge, counts O from ½O₂ and H from ½H₂ at rest, and has Kumagai and Oba's correction for a charge's images. A level (q/q′) is the Fermi level at which those charges tie. Levels are counted from the same method's conduction edge in the perfect cell, with its atoms at rest, so a negative one is in the gap and a positive one in the band. That edge is at Γ, from a 2×2×2 mesh. Electrons that spread over more than a quarter of the atoms are the band's, and give no value. Atoms' shares and charges, lengths and harmonic wavenumbers are r²SCAN's. A free energy adds the ideal gas and three modes for each atom that comes or goes, and no other change in the film's vibrations or edges. To see whether the glass itself had relaxed, each full shell's form was undone, with any missing O put back in the best of up to 25 holes. A form one hop away wasn't, and may include such a gain. It's the end of one of the lowest few hops, and others may end lower. In, Ga and Zn count as bonded to O within 2.65, 2.35 and 2.5 Å, and to H within 2.45, 2.2 and 2.25. A bond to O is broken or made if it passes that by 0.15 Å on both sides. Coordinates are in Å from the O, the vacant site, the H or the middle of two H.", "film's_making": "The film is modelled by 8 cubic, periodic and stoichiometric cells of 168 atoms, with no surface and no hydrogen of their own. A learned potential cooled each from a melt, at 10 K/ps from 1,900 to 700 K, at no pressure. r²SCAN relaxed the cells to zero pressure, though a cube keeps a shear stress of about 1 GPa, and aged them: it put a vacancy (neutral, and +2) or a proton at each O, or a hydride beside each metal atom, relaxed, undid that and relaxed again, and kept any form that was over 0.04 eV lower with no O–O or metal–metal bond. A wider search can still find lower ones. A sputtered or ALD film isn't made so, and its structure may differ.", "known_errors": "At 34 sites r²SCAN's search was repeated with twice the effort and another seed. Of their 60 forms, 49 kept their energy within 0.05 eV. Seven came out lower, by up to 0.4 eV (about 30% of r²SCAN's gap), and four higher, by up to 0.75. Forms in five compositions were relaxed again in cells eight times as large, in r²SCAN at the lower cutoff and with no new search. Some bare vacancies then gave their electrons to the band, and fell by 0.4 to 1.5 eV (30% of r²SCAN's gap or more), so the small cell can hold forms that a film wouldn't. They were all three neutral ones whose filled level lay within 0.3 eV of the conduction edge, three of 13 from there to 0.7, and seven of nine at +1 within 0.6, but none of 13 deeper forms. With electrons kept at the defect, 39 levels moved by 0.05 eV (root mean square; 4% of that gap), and 81 formation energies by 0.06, but 20 others, in which more than five atoms move over 0.5 Å, by 0.18 (15%). At the same structures, 16 r²SCAN levels differed in VASP by 0.04 eV, and 40 formation energies by 0.07 (root mean squares; 3 and 5% of the gap). From each method's conduction edge, 29 levels lay on average 0.57 eV higher in r²SCAN than in the RPA with G₀W₀'s edge, and 0.40 higher in HSE06 (19 and 14% of G₀W₀'s gap). DD-PBE0's and HISS's differed from the RPA's by 2 and 5% of it (root mean squares), though their gaps are 17% wider. Those tests were made before starts that rearrange the film were added at −1. With about twice the starts, that form's energy then stayed within 0.05 eV at 11 of 16 sites, fell at two, by up to 0.7 eV (about half of r²SCAN's gap), and rose at three, by up to 0.5. In cells eight times as large, 20 forms with two electrons trapped beside one H were relaxed again too. Five of the nine whose filled level lay over r²SCAN's conduction edge or within 0.3 eV of it gave them to the band, but none of 11 deeper ones. With their electrons kept, their levels moved by 0.05 eV (root mean square; 3% of r²SCAN's gap). ", "lab_check": "We found no measured thermodynamic level or formation energy of this defect in an amorphous film, so those and their trends with composition are unchecked. In crystalline ZnO, r²SCAN makes H on an O site a shallow donor, as is observed. Five of hydrogen's harmonic wavenumbers in crystalline ZnO and In₂O₃ were 5.3% from measured ones in r²SCAN (root mean square, with the stretches' anharmonicity taken out), which just misses our bar of 5%. This defect's two were 8% low and 5% high. HSE06's gap of amorphous InGaZnO₄ is 21% under measured ones, and DD-PBE0's and HISS's are 8 to 9% over.", "cell": {"atoms": "In24 Ga24 Zn24 O96", "side_Å": 12.92, "film's_density_g/cm³": 5.84}, "site": "cell 8, site 101 (In2Zn2), an O that was chosen at random, apart from its cell's others, but its defect then led to a lower form of the cell, in which it needn't be a typical one", "that_O_in_the_perfect_film": {"its_metals_(and_how_many_O_each_has)": "Zn at 2.01 Å (4 O), Zn at 2.03 Å (5 O), In at 2.08 Å (5 O), In at 2.29 Å (6 O)", "Bader_charge_e": -1.28, "electron's_potential_energy_over_the_mean_at_O_eV": 0.47, "atoms_within_3.5_Å_xyz": "O 0.00 0.00 0.00; Zn 0.55 -1.54 1.17; Zn 1.11 1.63 -0.48; In 0.21 -1.06 -1.78; In -2.07 0.98 -0.19; O -0.73 2.67 0.04; O 0.80 0.85 -2.52; O 0.27 -2.75 -0.35; O 2.06 1.35 1.31; O -1.84 -0.21 -2.11; O -0.13 -0.62 2.78; O -3.06 -0.92 0.21; Zn 1.02 0.96 2.92; O -2.42 1.36 1.93"}, "cell's_gap_eV": {"r²SCAN": 1.23, "HSE06": 2.37, "DD-PBE0": 3.32, "HISS": 3.27, "HSE06, relaxed": 2.44}, "calculated_static_permittivity_in_the_correction": 13.1, "charges": [{"charge": "+1", "starting_structures": "25", "hydrogen_is": "H on metal", "hydrogen": [{"nearest_O_Å": 2.456, "its_metals": "In at 1.87 Å (4 O), Zn at 1.88 Å (3 O), Zn at 2.23 Å (4 O)", "Bader_charge_e": -0.45}], "from_the_chosen_site_Å": 0.62, "film's_change": {"furthest_move": "In by 0.35 Å"}, "atoms_within_3.5_Å_xyz": "H 0.00 0.00 0.00; In -0.23 -0.79 -1.68; Zn 0.18 -1.44 1.20; Zn 0.59 2.05 -0.62; O 1.41 1.64 1.17; O -0.30 -2.54 -0.35; O 0.28 1.14 -2.44; O -0.68 -0.36 2.61; O -2.29 0.10 -1.92; O 2.43 -1.80 0.06; O -1.31 2.78 -0.04; Zn 0.45 1.23 2.85; In -2.95 1.38 -0.21", "H's_wavenumbers_cm⁻¹": [1392, 950, 539], "of_which_the_images'_correction_in_r²SCAN_eV": 0.11, "to_add_for_a_free_energy_eV": {"for its O, against 0.2 bar of O₂": {"100 °C": -0.39}, "for its H, against 0.05 bar of H₂": {"100 °C": 0.29, "250 °C": 0.41}, "note": "Those two gases can't be in equilibrium together. In H₂, water sets a far lower potential for O, which wasn't calculated."}}, {"charge": "0", "starting_structures": "7, of which 6 gave electrons to the conduction band", "hydrogen_is": "H on metal", "hydrogen": [{"nearest_O_Å": 2.269, "its_metals": "Zn at 1.66 Å (3 O), Zn at 1.81 Å (3 O)", "Bader_charge_e": -0.45}], "trapped_electrons": {"of_the_highest_filled_level": "In with 4 O has 25% (and gains 0.37 e)"}, "from_the_chosen_site_Å": 2.47, "film's_change": {"furthest_move": "Zn by 0.55 Å", "move_over_0.5_Å": "1 Zn", "bonds_broken": "1 Zn–O", "bonds_made": "1 In–O"}, "trapped_electrons'_Kohn–Sham_level_eV": {"r²SCAN": 0.1, "HSE06": -0.29, "DD-PBE0": -1.07, "HISS": -0.63, "HSE06, relaxed": -0.53}}, {"charge": "−1", "starting_structures": "75, of which 50 gave electrons to the conduction band, 3 went to another place or bonding and 4 trapped their charge elsewhere in the film", "hydrogen_is": "H on metal", "hydrogen": [{"nearest_O_Å": 2.486, "its_metals": "Zn at 1.66 Å (3 O), In at 2.03 Å (5 O)", "Bader_charge_e": -0.49}], "trapped_electrons": {"of_the_highest_filled_level": "In with 4 O has 30% (and gains 0.85 e)"}, "from_the_chosen_site_Å": 0.57, "film's_change": {"furthest_move": "Zn by 1.40 Å", "move_over_0.5_Å": "1 Zn, 1 In and 2 O", "bonds_broken": "1 In–O and 1 Zn–O", "bonds_made": "1 Zn–O"}, "atoms_within_3.5_Å_xyz": "H 0.00 0.00 0.00; Zn -0.23 -1.51 0.65; In -1.78 0.94 -0.28; Zn 1.56 1.53 -0.67; O -0.25 2.47 -0.03; O -1.73 -0.16 -2.05; O -2.30 -1.39 0.35; O 0.22 -0.91 2.55; In 2.04 -1.20 -1.40; O 1.20 0.73 -2.50; O 2.42 1.08 1.11; O 0.81 -2.83 -0.33; O -2.02 1.14 1.88; Zn 1.46 0.61 2.77; Ga -1.43 -0.21 3.07; Zn -0.65 2.77 1.92; Zn -0.65 0.81 -3.34", "H's_wavenumbers_cm⁻¹": [1487, 922, 661], "trapped_electrons'_Kohn–Sham_level_eV": {"r²SCAN": 0.34, "HSE06": -0.03, "DD-PBE0": -0.79, "HISS": -0.31, "HSE06, relaxed": -0.32}, "of_which_the_images'_correction_in_r²SCAN_eV": 0.09, "to_add_for_a_free_energy_eV": {"for its O, against 0.2 bar of O₂": {"100 °C": -0.39}, "for its H, against 0.05 bar of H₂": {"100 °C": 0.31}, "note": "Those two gases can't be in equilibrium together. In H₂, water sets a far lower potential for O, which wasn't calculated."}}], "stable_charge_at_the_conduction_edge,_before_any_hop": {"r²SCAN": "+1", "HSE06": "+1", "DD-PBE0": "+1", "HISS": "+1", "HSE06, relaxed": "+1"}, "those_methods_agree_on_it": true, "notes": ["Adding this defect and undoing it lowered the cell by 0.54 eV in r²SCAN, so the search began again from the lower cell, in which the chosen O may have moved, and all values are counted from that.", "At charge 0, in r²SCAN, HSE06 and relaxed HSE06, the highest filled level lies over the conduction edge or within 0.6 eV of it, so in a larger cell the band may take its electrons.", "At charge −1, in r²SCAN and HSE06, the highest filled level lies over the conduction edge or within 0.3 eV of it, so in a larger cell the band may take its electrons.", "At charge −1, a start in which the vacancy or its H went to another place or bonding lay 0.3 eV lower in the search.", "At charge −1, the film doesn't go back once the defect is undone, but in r²SCAN stays 0.37 eV over where it began."], "note_on_the_runs": "A run of rough relaxations has up to four, with the time of all and the steps of the longest.", "run_times": ["rough r²SCAN relaxations of a search, in our DFT code, 59 runs (168 atoms): 45 to 698 s each on 8 vCPUs (AMD EPYC, Intel Xeon).", "relaxations with a learned potential, and not DFT, 6 runs (168 atoms): 5 to 10 s each on one shared H100.", "rough r²SCAN relaxations of a search, in our DFT code, 116 runs (168 atoms): 88 to 3,080 s each on 4 vCPUs (AMD EPYC, AMD EPYC 9755, Intel Xeon).", "r²SCAN relaxation and single point, in our DFT code, 4 runs (168 atoms): 254 to 328 s each on 8 vCPUs (AMD EPYC).", "single points in HSE06, DD-PBE0, HISS, with the search for lower states, in our DFT code, 2 runs (168 atoms): 39 to 41 s each on one H200.", "HSE06 relaxation and single point, in our DFT code, 2 runs (168 atoms): 20 to 24 s each on one H200.", "r²SCAN force constants by finite differences, in our DFT code, 3 runs (168 atoms): 218 to 381 s each on 8 vCPUs (AMD EPYC, AMD EPYC 9755).", "rough r²SCAN relaxations of a search, in our DFT code (168 atoms): 14 s on one H100.", "single points in HSE06, DD-PBE0, HISS, with the search for lower states, in our DFT code, 2 runs (168 atoms): 51 to 139 s each on one H100.", "HSE06 relaxation and single point, in our DFT code, 2 runs (168 atoms): 23 to 60 s each on one H100.", "r²SCAN relaxation and single point, in our DFT code, 3 runs (168 atoms): 13 to 18 s each on one H100.", "the molecule O₂ in each method, in our DFT code (2 atoms): 231 s on 8 vCPUs (AMD EPYC).", "the molecule H₂ in each method, in our DFT code (2 atoms): 114 s on 8 vCPUs (AMD EPYC).", "single points in r²SCAN, HSE06, DD-PBE0, HISS, with the search for lower states, in our DFT code (168 atoms): 118 s on one H200.", "single points in HSE06, with the search for lower states, in our DFT code (168 atoms): 40 s on one H200."]}